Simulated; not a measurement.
{"formula": "La6ReO12", "space_group": "R-3", "property": "effective masses", "method": {"name": "r²SCAN without spin–orbit coupling or phonons, as the bare bands' conductivity masses, averaged over each edge's carriers at 300 K", "program": "The DFT code and BoltzTraP2 26.3.1"}, "notes": ["A carrier's mass is the harmonic mean over directions.", "The distance to the next band is the least at one k-point, among the states within 0.1 eV of the edge.", "A density-of-states mass is that of one band with both spins which would hold as many carriers.", "Spin–orbit coupling on its heavy atoms can change the masses markedly.", "The moments are held in their order, which a real crystal may have lost at 300 K. Another order, even of nearly the same energy, can halve or double a heavy mass.", "Coordinates of k are in the reciprocal axes of the conventional cell.", "The remaining notes are on the crystal's structure and ground state.", "The magnetic orders were compared without spin–orbit coupling, which is strong on Re, and can change which is lowest.", "r²SCAN can choose the wrong magnetic order, or give one to a crystal that really has none."], "caution": "Some of these results are doubtful; see the notes after them.", "structure": {"cell": {"a": 10.309, "c": 9.916}, "sites": [["La", "18f", 0.0479, 0.2558, 0.6491], ["Re", "3a", 0, 0, 0], ["O", "18f", 0.0374, 0.2278, 0.4046], ["O", "18f", 0.0406, 0.1763, 0.8956]], "relaxed_in": "r²SCAN", "starting_structure": "a calculated one from the Alexandria database"}, "values": {"electron_mass_mₑ": 14, "electron_masses_by_direction_mₑ": {"in the ab plane": 17, "along c": 12}, "electron_density_of_states_mass_mₑ": 9.5, "effective_density_of_conduction_states_at_300_K_per_cm3": 7.3e+20, "conduction_bottom_at": "zone-boundary point k = (0.5, 0, 0.5)", "distance_to_the_next_conduction_band_of_its_spin_eV": 0.0, "distance_to_the_conduction_bottom_of_the_other_spin_eV": 0.31, "hole_mass_mₑ": 10, "hole_masses_by_direction_mₑ": {"in the ab plane": 9.6, "along c": 11}, "hole_density_of_states_mass_mₑ": 4.6, "effective_density_of_valence_states_at_300_K_per_cm3": 2.5e+20, "valence_top_at": "Γ", "distance_to_the_next_valence_band_of_its_spin_eV": 2.03, "distance_to_the_valence_top_of_the_other_spin_eV": 2.12}, "ground_state": {"method": "r²SCAN", "program": "dft", "energy_above_hull_meV_per_atom": 13, "magnetic_order": "ferromagnetic", "kind_of_order_is_decided_in_this_method": false}, "notes_on_the_results": {"notes": ["The gap of these bands, 0.41 eV, is well under HSE06's, 1.58, but HSE06 can overstate the gaps of such compounds, so either may be the nearer.", "The real crystal may be a metal, without these band edges.", "The remaining notes are on the crystal's structure and ground state.", "The magnetic order is undecided, since the lowest states are too close to rank with confidence.", "The gap depends on the order: in r²SCAN and on the same k-points, another state, with opposed spins and no net moment, has a gap that is 0.06 eV wider.", "Without a U, the gap in r²SCAN of a compound with moments on an open d shell can be several times too narrow."], "on_the_method": {"known_error": "We have no test on magnets or on bands as narrow as its electrons' and holes', whose masses depend strongly on the functional, and whose real carriers often hop as small polarons."}}, "run_times": {"this_property": ["r²SCAN single point with band energies, 5 runs (19 atoms, 160 k-points, spin-polarised): from 25 s (bands at 32 k-points) to 87 s (bands at 320 k-points) on 16 vCPUs (Intel Xeon), summing to 5.0 min.", "BoltzTraP2, band interpolation and Boltzmann transport (19 atoms, 5 bands, 195 irreducible k-points): 5 s on 4 vCPUs (Intel Xeon).", "Together these used 80 vCPU-minutes."]}}